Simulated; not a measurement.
{"formula": "Y2RhAu", "space_group": "P4/mmm", "property": "optical response and colour of a metal", "method": {"name": "r²SCAN", "program": "dft", "known_error": "In our tests on 21 metals, its reflectance near 633 nm missed the measured one by 4 percentage points in the median, but by 19 to 28 in copper, TiN and AuAl₂, and in an earlier test by 38 in VN."}, "notes": ["The spectrum is that of independent particles, without local fields or spin–orbit coupling. The free electrons' damping isn't calculated, but taken as 0.1 eV. The transitions between bands are smeared by 0.1 eV, and their lifetimes, which would smooth peaks and dips, are left out.", "A reflectance is a flat surface's at normal incidence, and the colour is that of its mirror reflection in daylight. They and ε are means over polarisations. The film is free-standing and has that mean ε, and the sunlight is AM1.5G. The sphere is far smaller than the wavelength, and a value for a range is a mean over photon energy.", "r²SCAN puts the filled d bands of Au too high, so any transitions from them begin too low, in a true metal by some tenths of an eV.", "The lowest plasmon is taken as the first energy at which ε₁ rises through zero with an ε₂ under 2, or under 5 if that zero is sharp. The strongest peak of energy loss can lie far higher. Over 8 eV ε₁ often grazes zero, so the plasmon can be many eV wide, and another zero could have counted. Its energy hasn't been tested against measurement."], "structure": {"cell": {"a": 4.95, "c": 3.512}, "sites": [["Y", "2e", 0, 0.5, 0.5], ["Rh", "1a", 0, 0, 0], ["Au", "1c", 0.5, 0.5, 0]], "relaxed_in": "r²SCAN", "starting_structure": "a calculated one from the Alexandria database"}, "values": {"unscreened_plasma_energy_of_free_electrons_eV": 6.23, "least_unscreened_plasma_energy_over_polarisations_eV": 6.16, "polarisation_of_plasmon_and_onset": "none, as they are those of the mean ε", "lowest_plasmon_eV": 11.1, "interband_onset_eV": null, "reflectance_percent": {"450 nm": 40, "550 nm": 42, "633 nm": 54, "650 nm": 56}, "permittivity_at_633_nm": {"ε1": -4.4, "ε2": 8.4}, "interband_ε2": {"0.5 eV": 18, "0.75 eV": 11, "1 eV": 14, "1.25 eV": 16, "1.5 eV": 12, "2 eV": 7.8, "3 eV": 7.8, "5 eV": 10}, "plasmonic_quality_−ε1/ε2_at_633_nm": 0.53, "colour_CIELAB": {"L*": 72, "a*": 6, "b*": 5, "C*": 8}, "sunlight_absorbed_by_an_opaque_piece_percent": 39, "daylight_through_a_10_nm_film_percent": 45, "width_of_hyperbolic_range_eV": 0.0, "absorption_of_a_small_sphere_in_water_um2_per_um3": {"400 to 700 nm": 27, "700 to 1350 nm": 7.0}, "mean_interband_ε2_from_800_to_2500_nm": 14}, "ground_state": {"method": "r²SCAN", "program": "dft", "energy_above_hull_meV_per_atom": 55, "magnetic_order": "none"}, "notes_on_the_results": {"notes": ["The free electrons' plasma energy is 6.23 eV (6.3 across c and 6.2 along c). The mean ε₁ first rises through zero at 2.44 eV, but with an ε₂ of 8.8 that is too damped to count as a plasmon. The lowest zero that is sharp, or has little loss, is the plasmon at 11.10 eV.", "Up to 8 eV, the mean ε₂ of the transitions between bands has local peaks of 16 at 1.2 eV, 10 at 5.1 eV and 7.6 at 6.6 eV. It is already over 1 at 0.3 eV, the lowest energy that is looked at, so no onset is given. A clear window, in which it stays under 1 just above the plasmon, is looked for only where the plasmon lies under 5 eV.", "The absorption of a small sphere of it in water has no strong, clear peak between 0.5 and 5 eV. The sphere's plasmon needs ε₁ near −3.5 and a small ε₂.", "From 2.42 eV to 2.93 eV, ε₁ is negative for one polarisation and positive for another, and that is the widest of several such stretches. But to count as hyperbolic it has to be larger in size than ε₂ in both, and no such range is 0.05 eV wide. Within that stretch it comes nearest at 2.76 eV, where ε is −0.85 + 8.9i across c and 1.5 + 8.0i along c."]}, "run_times": {"this_property": ["r²SCAN single point with independent-particle optics (4 atoms, 648 k-points, 324-point k-mesh for the optics, 72 bands, k·p interpolation between the k-points): 26 s on 4 vCPUs (AMD EPYC)."]}}